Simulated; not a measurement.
{"material": "amorphous SiO₂/largely crystalline HfO₂ with an oxide layer of 75% Nb and 25% Sn", "family": "dipole layers between amorphous silica and largely crystalline hafnia", "design": {"dopant": "Nb", "codopant": "Sn", "share": 25}, "added_cations_1e14_per_cm2": {"Nb": 5.44, "Sn": 1.81}, "method": "Learned potentials made this structure. NEP89 quenched the two films, and PET-MAD relaxed them, and then, with every mass set to 25 u, melted the middle of the stack at 5000 K, held it at 3200 K for 4.5 ps, cooled it to 1400 K in 9 ps and then to 100 K, and relaxed it. r²SCAN at 500 eV (PAW, Γ point, dipole correction) then relaxed it for up to 12 steps, towards 0.12 eV/Å. Atoms tagged 0 stayed where the potentials put them, and those tagged 2 moved as one body. The undoped stacks' and crystalline oxides' values were calculated beforehand in the DFT code, with the same PAW files. A threshold shift is the vacuum step of a blank, which is the same stack with a layer of HfO₂, less this stack's.", "check_against_measurements": "This method missed its check: for six elements, differences between mean shifts were 0.32 V off, where 0.25 was allowed and predicting no change gives 0.44. That supports a large change's direction, and not its size. The other quantities are unchecked. No measured shift was compared for Nb. No measured shift was compared for Sn.", "limits": "There is no silicon channel, gate metal or fixed charge, and the layer was put at the interface by hand. The potentials have no explicit long-range electrostatics. PET-MAD's energies favour large dipoles more than r²SCAN's do, so it probably exaggerates differences between layers. The slab's free faces can set its gap. The melt's height is fixed by an assumed volume for each oxide, which the added thickness mostly repeats.", "note": "This is one small glass. Its step scatters from glass to glass by 0.6 to 1.2 V, depending on the layer, so only the mean of many is a prediction. A state's shares are as the DFT code divides it among the atoms, and another division would give other shares.", "zero_of_the_shifts": "The blank only adds HfO₂ to HfO₂, which should shift nothing, yet its vacuum step lies 0.26 ± 0.05 V from that of the stack with no layer, for an unknown cause. So the zero of these shifts is unsure by about that much, and those from the blank were mostly more negative than the measured ones. This layer's mean shift is negative from the blank and positive from the stack with no layer, so the calculation doesn't show which way it moves a threshold.", "threshold_shift_of_all_cells_V": {"mean": -0.261, "standard_error": 0.077, "cells": 123, "mean_from_the_stack_with_no_layer": 0.012}, "r2SCAN": {"vacuum_step_hafnia_less_silica_eV": -0.15, "slab_gap_eV": 1.469, "highest_filled_state_shares": {"Si": 0.0, "O": 0.94, "Hf": 0.06, "Sn": 0.0, "Nb": 0.0}, "lowest_empty_state_shares": {"Si": 0.03, "O": 0.56, "Hf": 0.01, "Sn": 0.36, "Nb": 0.04}, "threshold_shift_V": -1.871, "largest_force_left_eV_per_angstrom": 1.316, "dopants": {"Nb": {"effective_coordination_number": 4.13, "oxygen_bond_angstrom": 1.889, "share_of_its_oxygens_on_Si": 0.17, "share_of_its_oxygens_on_Hf": 0.48}, "Sn": {"effective_coordination_number": 4.78, "oxygen_bond_angstrom": 2.051, "share_of_its_oxygens_on_Si": 0.33, "share_of_its_oxygens_on_Hf": 0.67}}, "Si_O_Si_bridges": 44, "oxygens_on_one_Si": 8, "O_O_bonds": 0}, "structure_from_the_learned_potentials": {"cell_angstrom": [10.5, 10.5, 30.0], "elements": "Si O O Si O O Si O O O O O O O O O O O Si Si O Si O O O O Si Si O O Si O O Si Si O Si O Si Si O O O O Si Si O O O O O O O Si Si O O O Si Si Si O O Si O O O Si O O O Si O Hf Hf O Hf O O O Hf O O Hf O O O O O O Hf Hf Hf O O O O Hf O Hf Hf O O Hf Hf O O Hf O Hf Hf O Hf O Hf O Hf O O O O O Hf O O Hf O O O Hf O O O O O O O O O O O Hf O Hf O O O O O Sn Nb O O O Nb O O O O Sn O Nb O O Nb O O Nb O Nb O", "tags": "110110010111001001101111011001000100010100000111100100100011011010001010111222122112212221121211222211121221122221121111221122121121211221221112111111111111111111111111111", "positions_angstrom": [[4.454, 8.111, 10.47], [3.6, 6.849, 9.88], [6.627, 9.704, 5.578], [0.598, 0.773, 11.153], [7.662, 6.885, 11.959], [6.718, 4.893, 7.772], [4.509, 2.993, 8.485], [5.891, 2.926, 9.325], [7.6, 8.615, 7.869], [10.106, 2.009, 10.61], [7.36, 4.442, 12.905], [6.981, 10.286, 10.06], [5.556, 5.339, 5.434], [1.045, 4.351, 6.095], [4.001, 9.588, 9.939], [8.348, 3.036, 8.435], [1.243, 9.675, 5.709], [7.546, 4.792, 10.288], [0.644, 5.811, 11.276], [0.204, 8.68, 6.485], [4.14, 8.257, 12.077], [6.847, 0.129, 11.659], [3.072, 5.598, 18.365], [7.742, 7.816, 14.306], [4.457, 6.346, 7.554], [10.078, 9.532, 14.926], [4.366, 9.486, 13.201], [7.862, 9.688, 6.654], [9.864, 2.401, 6.398], [1.163, 4.421, 10.576], [4.021, 10.445, 8.594], [7.293, 3.114, 5.986], [2.915, 6.08, 5.461], [0.916, 2.913, 10.061], [3.371, 5.82, 8.617], [4.822, 3.277, 6.905], [7.117, 3.914, 9.015], [0.511, 9.844, 10.392], [1.555, 5.878, 6.351], [8.075, 5.314, 11.732], [3.652, 4.265, 9.034], [3.831, 10.454, 5.474], [1.917, 5.953, 7.932], [3.85, 1.557, 8.684], [6.113, 4.17, 6.433], [0.318, 9.395, 13.475], [6.033, 7.916, 10.007], [1.614, 6.155, 12.5], [5.4, 10.405, 12.336], [1.891, 1.73, 6.327], [5.171, 9.845, 7.613], [9.098, 7.427, 17.088], [8.015, 0.734, 7.143], [0.844, 2.901, 6.831], [8.315, 8.11, 12.813], [9.223, 9.119, 5.976], [2.683, 10.059, 7.759], [0.941, 3.118, 8.445], [10.436, 8.513, 9.659], [7.327, 8.786, 9.469], [2.395, 0.167, 6.272], [3.41, 0.143, 13.828], [7.816, 9.584, 12.397], [8.362, 2.306, 6.964], [0.544, 7.091, 10.209], [4.749, 7.971, 5.555], [0.517, 7.113, 6.093], [4.431, 6.442, 5.94], [8.828, 8.384, 9.977], [0.293, 8.938, 8.092], [9.67, 5.344, 11.78], [5.069, 9.499, 6.014], [5.407, 9.38, 18.782], [6.615, 2.143, 20.404], [9.222, 0.392, 19.228], [3.739, 9.119, 22.746], [4.857, 7.37, 23.035], [6.222, 0.367, 24.507], [5.128, 0.291, 20.88], [3.738, 5.624, 22.747], [4.854, 0.369, 23.032], [10.254, 7.142, 20.963], [4.859, 8.635, 14.524], [7.52, 9.113, 24.136], [3.739, 2.121, 22.745], [1.488, 7.952, 16.159], [8.99, 5.616, 22.747], [6.266, 2.113, 22.549], [8.664, 0.363, 24.558], [8.289, 4.439, 17.44], [5.188, 9.295, 16.631], [2.272, 9.117, 24.14], [1.192, 5.586, 20.487], [3.415, 3.871, 24.559], [5.547, 5.476, 18.586], [5.099, 3.926, 20.83], [8.664, 3.862, 24.557], [4.854, 3.872, 23.033], [8.669, 7.365, 24.564], [7.517, 2.112, 24.133], [1.247, 2.085, 20.403], [7.18, 1.66, 11.998], [4.121, 3.684, 16.981], [2.269, 2.119, 24.135], [3.833, 7.535, 19.134], [0.973, 3.87, 24.509], [8.991, 9.113, 22.746], [9.677, 7.535, 19.085], [0.342, 9.175, 18.67], [10.108, 7.365, 23.038], [10.104, 3.864, 23.034], [1.02, 9.108, 22.556], [7.519, 5.614, 24.136], [6.724, 7.967, 16.899], [6.549, 9.278, 20.442], [3.421, 7.372, 24.566], [9.225, 3.739, 19.028], [7.832, 6.502, 19.388], [2.617, 0.576, 20.718], [8.29, 9.017, 19.443], [6.268, 9.111, 22.552], [6.227, 7.365, 24.509], [3.885, 3.666, 19.049], [5.162, 2.026, 19.059], [6.223, 3.868, 24.507], [2.269, 5.62, 24.139], [2.504, 7.046, 20.443], [1.016, 2.113, 22.551], [8.005, 2.003, 18.899], [8.249, 9.053, 16.011], [6.267, 5.615, 22.551], [2.388, 3.901, 20.426], [1.017, 5.613, 22.553], [10.363, 3.803, 20.909], [1.704, 8.615, 13.642], [3.415, 0.371, 24.557], [8.988, 2.112, 22.743], [7.653, 0.443, 20.762], [0.978, 7.364, 24.514], [0.973, 0.369, 24.508], [10.331, 0.602, 20.883], [6.42, 5.534, 20.421], [5.333, 7.413, 20.736], [10.105, 0.364, 23.034], [1.901, 1.71, 10.695], [10.466, 5.551, 18.89], [6.719, 10.248, 15.851], [1.799, 0.343, 16.249], [5.211, 2.262, 14.508], [7.381, 6.136, 17.346], [0.737, 9.516, 16.773], [0.034, 6.124, 14.76], [3.101, 5.757, 15.099], [4.201, 0.557, 16.94], [3.758, 0.441, 19.275], [9.337, 10.334, 17.15], [4.798, 3.403, 11.966], [4.179, 7.492, 17.084], [9.908, 8.266, 12.68], [5.779, 6.677, 13.982], [2.362, 2.683, 15.008], [1.562, 6.771, 14.382], [5.91, 5.67, 15.878], [2.96, 9.304, 18.727], [3.51, 1.453, 15.276], [0.417, 0.334, 12.707], [10.498, 2.156, 18.797], [6.082, 2.924, 12.974], [7.679, 3.946, 20.442], [4.094, 5.511, 16.657], [2.682, 2.019, 18.761]]}, "structure_after_r2SCAN": {"cell_angstrom": [10.5, 10.5, 30.0], "elements": "Si O O Si O O Si O O O O O O O O O O O Si Si O Si O O O O Si Si O O Si O O Si Si O Si O Si Si O O O O Si Si O O O O O O O Si Si O O O Si Si Si O O Si O O O Si O O O Si O Hf Hf O Hf O O O Hf O O Hf O O O O O O Hf Hf Hf O O O O Hf O Hf Hf O O Hf Hf O O Hf O Hf Hf O Hf O Hf O Hf O O O O O Hf O O Hf O O O Hf O O O O O O O O O O O Hf O Hf O O O O O Sn Nb O O O Nb O O O O Sn O Nb O O Nb O O Nb O Nb O", "tags": "110110010111001001101111011001000100010100000111100100100011011010001010111222122112212221121211222211121221122221121111221122121121211221221112111111111111111111111111111", "positions_angstrom": [[4.524, 8.094, 10.412], [3.623, 6.849, 9.863], [6.627, 9.704, 5.578], [0.8, 0.724, 11.131], [7.688, 7.168, 11.833], [6.718, 4.893, 7.772], [4.509, 2.993, 8.485], [5.886, 2.942, 9.344], [7.6, 8.615, 7.869], [10.185, 1.876, 10.637], [7.181, 5.021, 13.038], [7.092, 10.349, 10.078], [5.556, 5.339, 5.434], [1.045, 4.351, 6.095], [4.025, 9.586, 9.947], [8.348, 3.036, 8.435], [1.243, 9.675, 5.709], [7.49, 4.798, 10.348], [0.606, 5.8, 11.218], [0.204, 8.68, 6.485], [4.362, 8.09, 12.03], [7.054, 0.219, 11.678], [3.626, 5.267, 18.307], [8.376, 7.771, 14.103], [4.457, 6.346, 7.554], [10.563, 9.368, 14.848], [4.772, 9.187, 13.196], [7.862, 9.688, 6.654], [9.864, 2.401, 6.398], [1.01, 4.382, 10.546], [4.021, 10.445, 8.594], [7.293, 3.114, 5.986], [2.915, 6.08, 5.461], [0.909, 2.866, 10.043], [3.371, 5.82, 8.617], [4.822, 3.277, 6.905], [7.117, 3.914, 9.015], [0.709, 9.814, 10.346], [1.555, 5.878, 6.351], [8.017, 5.566, 11.671], [3.652, 4.265, 9.034], [3.831, 10.454, 5.474], [1.917, 5.953, 7.932], [3.85, 1.557, 8.684], [6.113, 4.17, 6.433], [0.728, 9.268, 13.35], [6.085, 7.948, 9.908], [1.687, 6.017, 12.377], [5.699, 10.206, 12.345], [1.891, 1.73, 6.327], [5.171, 9.845, 7.613], [9.552, 7.234, 17.106], [8.015, 0.734, 7.143], [0.844, 2.901, 6.831], [8.642, 8.281, 12.573], [9.223, 9.119, 5.976], [2.683, 10.059, 7.759], [0.941, 3.118, 8.445], [10.505, 8.524, 9.649], [7.375, 8.847, 9.456], [2.395, 0.167, 6.272], [3.925, -0.278, 14.092], [8.196, 9.811, 12.386], [8.362, 2.306, 6.964], [0.538, 7.051, 10.133], [4.749, 7.971, 5.555], [0.517, 7.113, 6.093], [4.431, 6.442, 5.94], [8.891, 8.479, 9.989], [0.293, 8.938, 8.092], [9.603, 5.474, 11.801], [5.069, 9.499, 6.014], [6.585, 9.028, 18.592], [7.354, 1.898, 20.392], [9.909, 0.195, 19.256], [4.52, 8.838, 22.725], [5.638, 7.09, 23.014], [7.002, 0.087, 24.486], [5.9, -0.038, 20.795], [4.519, 5.344, 22.726], [5.635, 0.089, 23.011], [11.03, 6.827, 20.9], [5.456, 8.176, 14.34], [8.301, 8.832, 24.115], [4.52, 1.841, 22.724], [2.06, 7.703, 15.944], [9.77, 5.336, 22.726], [7.047, 1.833, 22.528], [9.445, 0.083, 24.536], [8.871, 4.151, 17.406], [5.736, 8.995, 16.804], [3.052, 8.837, 24.118], [1.924, 5.274, 20.464], [4.196, 3.591, 24.538], [6.202, 5.329, 18.619], [5.869, 3.675, 20.779], [9.445, 3.581, 24.535], [5.635, 3.592, 23.012], [9.45, 7.085, 24.542], [8.298, 1.832, 24.112], [1.993, 1.812, 20.38], [7.22, 1.785, 12.027], [4.725, 3.436, 16.944], [3.05, 1.839, 24.114], [4.642, 7.02, 19.138], [1.754, 3.589, 24.488], [9.772, 8.832, 22.725], [10.418, 7.216, 19.06], [1.272, 8.656, 18.493], [10.889, 7.084, 23.017], [10.885, 3.584, 23.012], [1.801, 8.828, 22.534], [8.3, 5.334, 24.115], [7.253, 7.387, 16.332], [7.383, 8.974, 20.442], [4.202, 7.091, 24.544], [9.961, 3.487, 18.982], [8.52, 6.254, 19.352], [3.346, 0.241, 20.632], [9.221, 8.742, 19.628], [7.048, 8.831, 22.53], [7.008, 7.085, 24.488], [4.6, 3.401, 19.026], [5.891, 1.776, 19.043], [7.004, 3.588, 24.486], [3.05, 5.34, 24.118], [3.325, 6.679, 20.446], [1.797, 1.833, 22.53], [8.711, 1.769, 18.866], [8.876, 8.818, 15.974], [7.048, 5.334, 22.53], [3.158, 3.614, 20.43], [1.798, 5.333, 22.532], [11.118, 3.527, 20.847], [2.052, 8.401, 13.462], [4.196, 0.09, 24.536], [9.769, 1.832, 22.722], [8.394, 0.21, 20.735], [1.758, 7.084, 24.493], [1.754, 0.089, 24.487], [11.098, 0.33, 20.83], [7.196, 5.252, 20.483], [6.107, 7.136, 20.713], [10.886, 0.083, 23.012], [2.007, 1.758, 10.642], [11.176, 5.25, 18.819], [7.245, 9.854, 15.874], [2.428, 0.086, 16.356], [5.533, 2.046, 14.493], [7.918, 5.808, 17.402], [1.328, 9.211, 16.705], [0.206, 6.114, 14.682], [3.227, 5.351, 15.034], [4.891, 0.307, 17.013], [4.551, 0.193, 19.273], [9.985, 9.997, 17.212], [4.888, 3.532, 12.244], [4.82, 7.068, 16.958], [10.232, 8.324, 12.427], [6.69, 6.626, 14.38], [2.82, 2.425, 15.174], [1.81, 6.55, 14.258], [6.244, 5.123, 15.605], [4.116, 8.928, 18.64], [3.913, 1.15, 15.453], [0.842, 0.26, 12.688], [11.221, 1.893, 18.763], [6.219, 3.023, 13.133], [8.452, 3.693, 20.416], [4.38, 5.193, 16.488], [3.422, 1.756, 18.74]]}, "run_times": ["melt and quench of 2 cells with the learned potential PET-MAD, 64 runs (171 atoms): 3,361 to 6,929 s each on 4 vCPUs (AMD EPYC, Intel Xeon).", "r²SCAN relaxation, 128 runs (171 atoms): 155 to 892 s each on 16 vCPUs (AMD EPYC, Intel Xeon).", "HSE06 single point, 4 runs (171 atoms): 633 to 824 s each on 16 vCPUs (AMD EPYC, Intel Xeon)."]}